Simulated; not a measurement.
{"formula": "Sc3Co2NiSn3", "space_group": "P-62m", "property": "magnetic moments under pressure", "method": {"name": "r²SCAN, from cells of slightly less and more volume with the shape and atoms relaxed, at 0 K", "program": "dft", "known_error": "In our tests of r²SCAN on three strongly magnetic metals, the net moment's fall with pressure was within 12% of the measured one in two of them, but three times too small in YFe₂, and in 29 crystals whose d ln m/d ln V was 1 or more, another meta-GGA found no magnetic order in half, and typically differed by a factor of two in the rest."}, "notes": ["The values leave out spin–orbit coupling.", "The remaining notes are on the crystal's structure and ground state.", "r²SCAN puts the magnetic metals Cr, Fe and Co too low in energy beside many of their compounds, so one that has been made can seem unstable, most of all where that element is among its competing phases.", "r²SCAN can give a metal moments that are too large, or that the real one lacks, and can choose the wrong order."], "structure": {"cell": {"a": 7.298, "c": 3.414}, "sites": [["Sc", "3f", 0.3949, 0, 0], ["Co", "2d", "1/3", "2/3", 0.5], ["Ni", "1a", 0, 0, 0], ["Sn", "3g", 0.727, 0, 0.5]], "relaxed_in": "r²SCAN", "starting_structure": "a calculated one from the Open Quantum Materials Database"}, "values": {"log_moment_slope_with_log_volume": 2.03, "hydrostatic_bulk_modulus_GPa": 109}, "ground_state": {"method": "r²SCAN", "program": "dft", "energy_above_hull_meV_per_atom": 20, "magnetic_order": "antiferromagnetic"}, "notes_on_the_results": {"notes": ["With 2% less and more volume (steps of 0.02 in ln V), and the shape and atoms relaxed, in the same magnetic order, the pressure changes by +2.28 and −2.08 GPa, which is a bulk modulus of 109 GPa. Each 1% of volume changes a by 0.27% and c by 0.45%.", "The integral of the spin density's size, which is 0.38 μB per atom, changes by −4.08% when squeezed and by +4.03% when stretched, so d ln m/d ln V is 2.03."]}, "run_times": {"this_property": ["r²SCAN relaxation in a fixed cell, 7 runs (9 atoms, 735 k-points, spin-polarised): from 22 s (1 step) to 37 s (4 steps) on 16 vCPUs (AMD EPYC), summing to 3.3 min."]}}